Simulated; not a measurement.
{"formula": "Mg6SnBi2", "space_group": "Immm", "property": "orbital make-up of the electronic states", "method": {"name": "r²SCAN+rVV10, with Löwdin's projections of the states", "program": "our DFT code", "known_error": "In our tests on 61 crystals, our DFT code and VASP agreed within 0.05 eV on a centre and 1 point on a share nine times in ten, but another choice of orbitals often changes a share by 10 to 60% of itself, and typically moves a centre by 0.1 eV, or by 0.3 for an early metal's d and 0.7 for a metal's p."}, "notes": ["Our DFT code projects the states on free atoms' orbitals, made orthogonal by Löwdin's method, and our own script averages over energy, so counts and shares are approximate.", "A shell's centre is the mean energy of the middle 80% of its filled states, over all its element's atoms, and its marks are the means around their 10% and 90% points. Its count includes its share of the bonds, so a formally empty shell has one too.", "Energies are from the Fermi level, and states are counted down to −17 eV. A shell may have gaps between its marks, so its centre is a mean and needn't be a level. Weight in a distant band can pull a mark far out, and the centre too.", "Densities of states are of both spins, and are converged to about 5%, except beside narrow peaks and in dips. Those at the Fermi level are averaged over about 0.1 eV, so beside a steep edge they take in its tail.", "These states are calculated without spin–orbit coupling, which would split Bi 6p and Sn 5p."], "caution": "Some of these results are doubtful; see the notes after them.", "structure": {"cell": {"a": 5.311, "b": 6.687, "c": 14.041}, "sites": [["Mg", "4g", 0, 0.2236, 0], ["Mg", "8l", 0, 0.2336, 0.3393], ["Sn", "2b", 0, 0.5, 0.5], ["Bi", "4j", 0.5, 0, 0.3326]], "relaxed_in": "r²SCAN+rVV10", "starting_structure": "a calculated one from the Alexandria database"}, "values": {"filled_shells": {"Sn 5s": {"electrons_per_atom": 1.7, "centre_eV": -8.44, "lower_mark_eV": -8.9, "upper_mark_eV": -4.7}, "Sn 5p": {"electrons_per_atom": 4.5, "centre_eV": -3.08, "lower_mark_eV": -5.1, "upper_mark_eV": -1.8}, "Bi 6s": {"electrons_per_atom": 1.9, "centre_eV": -12.05, "lower_mark_eV": -12.3, "upper_mark_eV": -9.2}, "Bi 6p": {"electrons_per_atom": 4.8, "centre_eV": -3.65, "lower_mark_eV": -5.3, "upper_mark_eV": -2.1}}, "states_at_the_fermi_level_per_eV_per_atom": 0.44, "mean_states_per_eV_per_atom_in_ranges_from_the_fermi_level": {"−1.5 to 0 eV": 0.16, "−0.3 to 0 eV": 0.37, "0 to 0.3 eV": 0.47, "0 to 1.5 eV": 0.5}, "shares_at_the_fermi_level_percent": {"Bi 6p": 8, "Sn 5p": 5, "Bi 6s": 3, "Sn 5s": 2, "the rest": 82}, "states_at_the_fermi_level_per_eV_per_atom_of_its_element": {"Sn 5s": 0.076, "Sn 5p": 0.19, "Bi 6s": 0.062, "Bi 6p": 0.16}}, "ground_state": {"method": "r²SCAN+rVV10", "program": "our DFT code", "energy_above_hull_meV_per_atom": 123, "magnetic_order": "none"}, "notes_on_the_results": {"notes": ["Within 1.5 eV of the Fermi level the density of states, per eV and atom and averaged over about 0.1 eV, is highest (0.63) at +1.30 eV. Within 1.5 eV of the Fermi level it is lowest (0.045) at −1.15 eV.", "The rest of the states lies in shells that aren't named, such as most elements' outer s, or in no orbital, as between the atoms. At the Fermi level it is so large that the named shells are a poor description. Most metals' empty p shells aren't projected on, so their neighbours' counts and shares take in part of that weight."]}, "run_times": {"this_property": ["Our DFT code, r²SCAN+rVV10 single point with density of states (9 atoms, 7×7×7 k-mesh, 13×13×13 k-mesh for the density of states): 33 s on 16 vCPUs (AMD EPYC)."]}}